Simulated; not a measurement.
{"step": "Mo(NH3)I2* → Mo(NH2)I2* + H*", "face": "β-Mo₂N(001)", "about": "Part of a network of reactions for the thermal atomic layer deposition of Mo2N on itself. The slab was cut from the crystal at rev-vdW-DF2's lattice (a = 4.244, c = 7.987 Å), and is 10.3 Å thick, with its lowest 67% of atoms held and Mo and N outermost. In rev-vdW-DF2 it had the lowest surface energy of 12 endings with the film's own formula, of 8 low-index faces that aren't polar, each in its smallest cell. In rev-vdW-DF2's tests of this slab with Cl, CO and an adatom, a finer k-mesh than the energies' moved an energy of adsorption by up to 0.03 eV (1.3%), a wider cell (where the site was the same) by 0.01 eV (0.4%), and more held layers by 0.01 eV (0.6%), where the percentages are of those energies' mean size. In rev-vdW-DF2 3.5% of the bulk crystal's phonon modes are imaginary, down to 125i cm⁻¹, so it may distort, though this slab didn't. By that functional's static energies this ending would take up more N wherever the film is stable, so a lone fragment here binds to a face that would probably be partly covered. Vibrations are taken on a rigid slab, so by the reduced mass the stretch of a bond to one of its N, other than H's, can be a quarter or more too low. The film is taken to be this form of the crystal, though it may grow in another, or be amorphous.", "method": "Plane-wave PAW DFT in our DFT code. rev-vdW-DF2 made the structures and vibrations, from starts that learned potentials proposed, and r²SCAN+rVV10, optB88-vdW and RPBE are single points on those structures. optB88-vdW is close kin to rev-vdW-DF2, so their agreement shows little, and RPBE has no dispersion, so it binds large fragments too weakly. A star marks what is adsorbed. Each fragment is alone in its cell on a clean face, where a film that grows is crowded and rough. Energies are electronic, with no zero-point energy unless they say so. The slab is Mo72N36, with its lowest 72 atoms held, in a cell of 1.08 nm² by 27.5 Å, with a dipole correction. Its k-mesh is 2×2 shifted for structures and 3×3 shifted for energies, which are extrapolated from a Gaussian smearing of 0.2 eV. Each energy had a search for lower electronic states. rev-vdW-DF2's also tested for a magnet, and the other methods have spin only where it found one. Wavenumbers are with the slab held still, so by the reduced mass the stretch of a bond to one of its atoms is too low, by up to about half where that atom is much the lighter. Reactants and products are each at their lowest found, and apart, from runs that aren't among those timed here. Atoms count as bonded within 1.22 times the sum of their covalent radii plus 0.1 Å, and hollows of different stacking aren't told apart.", "search": "The learned potential PET-MAD began 18 scans and 40 guesses with the bonds half made, and refined the lowest, which it also tried at 24 other places. Another learned potential climbed from 32 copies of the lowest tops. DFT tried 2 of the lowest paths, and a lower one may exist. Moves between sites and conformers are taken to be faster than the step. One calculator jumped between all these structures, which is the likely cause of any warning on its trajectory's energy.", "known_errors": ["Against 15 barriers of small molecules on Ru, Rh, Ir and NiAl, derived from measurements (three are those of functionals that match molecular beams, one of them RPBE), the mean absolute error was 0.41 eV (46% of the mean size) in rev-vdW-DF2, 0.50 (55%) in r²SCAN+rVV10, 0.35 (39%) in optB88-vdW and 0.16 (18%) in RPBE. On average rev-vdW-DF2 put the 7 from the gas 0.56 eV (77%) too low, the 5 splittings on the surface 0.29 eV (31%) too low and the 3 recombinations 0.28 eV (22%) too high. In rev-vdW-DF2, 29 differences between them of over 0.2 eV (0.87 on average) were 58% off, and 86% had the right sign. So rev-vdW-DF2 missed our pass mark (0.2 eV and 25%, with differences under 50% off and 85% right in sign). RPBE met it. Trends between faces are barely tested. No measured case had a halogen, a precursor or a large ligand, or was on Mo or a silicide.", "In all 26 whole reactions that were checked against tabulated enthalpies (of metal halides, carbonyls and RuO₄), all four methods put the way from the gaseous precursor to the film too far uphill, by a mean 1.6 to 1.9 eV a molecule (47% to 57% of the mean size). Their spread doesn't show this error, and how it's shared among the steps is unknown.", "A random 162 steps were searched again on PET-MAD alone, about three times as hard and from another seed. In rev-vdW-DF2 its top was over 0.1 eV lower (about 14% of a typical barrier) in 24, and that much higher in 11. Only 10 of the lower ones were converged saddles that lead to the products, and those were at most 0.5 eV lower.", "As a test of the program alone, VASP made r²SCAN+rVV10 single points on the same structures for 1099 steps of smaller fragments without spin. Its barriers differed from our DFT code's by a mean 0.004 eV (0.6% of their mean size), and by at most 0.03."], "outcome": "The top is a saddle that was converged on DFT's forces, with a negative curvature along its mode. DFT relaxations from its two sides gave the structures before and after it. Those could stop at 0.05 eV/Å, so either may be a shelf and no true minimum.", "top_above_the_reactants_eV": {"rev-vdW-DF2": 1.02, "r²SCAN+rVV10": 1.13, "optB88-vdW": 1.1, "RPBE": 1.21, "range": "0.19 eV, 17% of their mean size (0.11 eV without RPBE)"}, "reaction_energy_eV": {"rev-vdW-DF2": -0.74, "r²SCAN+rVV10": -0.75, "optB88-vdW": -0.69, "RPBE": -0.38, "range": "0.37 eV, 58% of their mean size (0.06 eV without RPBE)", "signs": "agree"}, "rates": {"about": "By transition-state theory, at kT/h over the highest in free energy of the top and the two sides, with no tunnelling, diffusion or count of equivalent paths. Where two fragments meet, a constant is per site, and is to be multiplied by both coverages. The adsorbate's atoms vibrate harmonically on a rigid slab, with imaginary modes and those under 50 cm⁻¹ raised to that, which understates the entropy of what is loosely bound.", "°C": [200, 300, 400], "forward": {"rev-vdW-DF2_zero_point_change_to_the_top_eV": -0.21, "rev-vdW-DF2_prefactor_over_the_top_at_300_°C_per_s": "4.2e+12", "log10_rate_constant_per_s": {"rev-vdW-DF2": [3.9, 5.5, 6.6], "r²SCAN+rVV10": [2.8, 4.5, 5.8], "optB88-vdW": [3.0, 4.8, 6.0], "RPBE": [1.9, 3.8, 5.1], "range": [2.0, 1.7, 1.5], "range_without_RPBE": [1.1, 1.0, 0.8]}}, "backward": {"rev-vdW-DF2_zero_point_change_to_the_top_eV": -0.02, "rev-vdW-DF2_prefactor_over_the_top_at_300_°C_per_s": "3.7e+13", "log10_rate_constant_per_s": {"rev-vdW-DF2": [-5.1, -1.7, 0.6], "r²SCAN+rVV10": [-6.3, -2.8, -0.3], "optB88-vdW": [-5.4, -2.0, 0.3], "RPBE": [-3.3, -0.3, 1.8], "range": [3.0, 2.5, 2.1], "range_without_RPBE": [1.2, 1.1, 0.9]}}}, "in_rev-vdW-DF2": {"apart": {"Mo(NH3)I2*": "Mo to 3 Mo and 1 N; I to 1 Mo; I to 2 Mo", "Mo(NH2)I2*": "Mo to 3 Mo and 1 N; I to 2 Mo; I to 1 Mo; N to 1 Mo", "H*": "H to 4 Mo"}, "along_the_path": {"before": {"eV_against_the_top_on_the_structures_mesh": -0.97, "parting_N4–H5_Å": 1.03, "bonded": "Mo to 3 Mo and 1 N; I to 2 Mo (×2)"}, "top": {"eV_against_the_top_on_the_structures_mesh": 0.0, "parting_N4–H5_Å": 1.49, "bonded": "Mo to 3 Mo and 1 N; I to 3 Mo; I to 2 Mo"}, "after": {"eV_against_the_top_on_the_structures_mesh": -0.95, "parting_N4–H5_Å": 3.41, "bonded": "Mo to 3 Mo and 1 N; I to 2 Mo (×2); H to 1 Mo"}}, "at_the_top": {"bonds_to_the_slab_Å": {"Mo1–N(s)": [2.1], "Mo1–Mo(s)": [2.36, 2.75, 3.2], "I2–Mo(s)": [2.89, 3.01, 3.36], "I3–Mo(s)": [2.88, 3.02]}, "own_bonds_Å": {"Mo1–I2": 2.88, "Mo1–I3": 2.94, "Mo1–N4": 2.1, "Mo1–H5": 1.84, "N4–H6": 1.02, "N4–H7": 1.02}, "bader_charge_e": -0.4, "bader_charges_e": {"Mo1": 0.77, "I2": -0.38, "I3": -0.44, "N4": -1.08, "H5": 0.02, "H6": 0.36, "H7": 0.35}, "work_function_eV": {"clean": 4.15, "with_it": 3.89}, "d_band_centre_of_the_bonded_atoms_when_clean_eV": -0.3, "largest_move_of_a_slab_atom_Å": 0.26, "wavenumbers_cm-1": "1190i 45 49 51 79 94 107 113 147 176 197 232 370 482 595 633 869 1487 1539 3375 3470", "structure_Å": "Mo1 0.00 0.00 1.61; I2 0.58 2.78 2.14; I3 0.35 -2.86 2.19; N4 -1.30 0.30 3.24; H5 -1.74 0.55 1.83; H6 -1.90 -0.45 3.58; H7 -1.55 1.18 3.69; Mo(s) -1.20 0.69 -0.30; N(s) 0.46 -0.87 -0.25; Mo(s) 1.91 0.78 -0.22; Mo(s) -1.13 -2.37 -0.23; Mo(s) 1.87 3.64 -0.30; Mo(s) -1.02 3.65 -0.26; Mo(s) 1.89 -2.36 -0.36"}}, "doubts": ["Some of these results are doubtful; see the notes after them."], "notes_on_the_results": {"doubts": ["Mo(NH2)I2* had the program's warning on its electronic state: density in vacuum."]}, "run_times": ["a search for a fragment's poses with the learned potential PET-MAD (115 atoms): 729 s on 16 vCPUs (Intel Xeon).", "a search for a step's saddles with the learned potential PET-MAD (115 atoms): 2,644 s on 16 vCPUs (Intel Xeon).", "rev-vdW-DF2 search for a saddle and its ends in our DFT code, with the learned potential PET-MAD choosing the steps, 2 runs (115 atoms): 864 to 1,377 s each on 16 vCPUs (Intel Xeon).", "rev-vdW-DF2 relaxation of a slab in our DFT code (108 atoms): 56 s on 16 vCPUs (AMD EPYC).", "rev-vdW-DF2 single point on a slab in our DFT code, with a search for lower electronic states, 3 runs (108 to 115 atoms): 31 to 1,487 s each on 16 vCPUs (AMD EPYC, Intel Xeon).", "r²SCAN+rVV10 single point on a slab in our DFT code, with a search for lower electronic states, 2 runs (108 to 115 atoms): 227 to 245 s each on 16 vCPUs (AMD EPYC).", "optB88-vdW single point on a slab in our DFT code, with a search for lower electronic states, 2 runs (108 to 115 atoms): 95 to 155 s each on 16 vCPUs (Intel Xeon).", "RPBE single point on a slab in our DFT code, with a search for lower electronic states, 2 runs (108 to 115 atoms): 122 to 174 s each on 16 vCPUs (Intel Xeon).", "searches for saddles and their ends with a learned potential, and not DFT (115 atoms): 26 s on one shared H100.", "rev-vdW-DF2 force constants of an adsorbate by finite differences in our DFT code, 2 runs (115 atoms): 466 to 506 s each on 16 vCPUs (AMD EPYC, Intel Xeon)."]}